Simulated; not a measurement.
{"material": "amorphous Lu₀.₆B₀.₄O₁.₅ on GaN", "family": "amorphous insulators on GaN and silicon carbide", "design": {"channel": "GaN", "host": "Lu", "guest": "B", "share": 0.4, "nitrogen": 0}, "what": "one cell of amorphous Lu₀.₆B₀.₄O₁.₅", "formula": "Lu26B18O66", "method": "Quenched from the melt with the learned potential PET-MAD, which also gave the vibrations, and relaxed with its cell in r²SCAN (our DFT code). The gap with vibrations is from one snapshot, so its difference from the gap at rest is noisy. A gap is at Γ. It passes over one filled level for every 20 anions, and up to as many empty ones that are spread over fewer than ten atoms. The optical permittivity is from r²SCAN in VASP.", "check_against_measurements": {"summary": "Barriers for holes were compared with 18 photoemission values from three groups, mostly of simple oxides on GaN. A change of insulator within one group's values was 0.63 eV off, against 1.03 eV for predicting no change, but among the metal oxides alone it was hardly better than predicting no change. Barriers for electrons failed the same check (1.6 eV off, no better than no change), and oxynitrides, the interface's own dipole and the other properties are unchecked.", "properties": {"barrier for holes": {"bar": "missed, with an error in a change of 0.63 eV, where 0.5 was allowed and predicting no change gives 1.03", "least_change_taken_as_resolved": "0.65 eV"}}, "failed": {"barrier for electrons": "an error in a change of 1.63 eV, against a bar of 0.50 and 1.60 for predicting no change"}}, "known_limit": "Against 12 measured cases on GaN and SiC, ten of this method's conduction edges were within about 0.8 eV, as often high as low. MgO's was about 3 eV too low, and that of an oxide of Al and Ti 1.5 eV too high. So a change in the barrier for electrons between insulators was no better than predicting none.", "caveats": ["By our own rule, a cell is partly crystallised if its cations' strongest Bragg peak is over half a perfect crystal's. Glassy ones have 0.15 to 0.4 of it, and some lie between.", "The hybrid's gaps of these glasses can miss those of real films by about 2 eV either way. Silica's is 9.9 eV against a measured 8.9 (Afanas'ev and Stesmans, 2000), and MgO's barriers on GaN are 2.3 eV for holes and 0.1 for electrons, against a measured 1.2 and 2.8 (Supardan and colleagues, 2019)."], "quench_ps": 14.1, "partly_crystallised": false, "density_g_cm3": 7.043, "optical_permittivity_zz": 3.173, "gap_ev": {"r2scan": 4.484, "hse06": 5.675, "dielectric_dependent_pbe0": 7.051, "dielectric_dependent_pbe0_with_vibrations": 6.847}, "cations": {"B": {"anions_around": 3.056, "median_bond_angstrom": 1.382}, "Lu": {"anions_around": 6.808, "median_bond_angstrom": 2.282}}, "largest_force_left_ev_angstrom": 0.029, "structure_from_learned_potential": {"lattice_angstrom": [[11.157, 0.0, 0.0], [0.0, 11.157, 0.0], [0.0, 0.0, 11.157]], "sites_fractional": [["Lu", 0.6725, 0.0827, 0.0497], ["O", 0.5187, 0.7011, 0.0283], ["O", 0.3481, 0.7676, 0.4314], ["Lu", 0.3975, 0.9425, 0.318], ["B", 0.442, 0.7613, 0.1057], ["Lu", 0.45, 0.7532, 0.6067], ["O", 0.2142, 0.9209, 0.394], ["Lu", 0.7235, 0.609, 0.4164], ["B", 0.3009, 0.464, 0.1286], ["O", 0.336, 0.0311, 0.1573], ["B", 0.8273, 0.4338, 0.6876], ["O", 0.2029, 0.8117, 0.8678], ["Lu", 0.0616, 0.0207, 0.4752], ["B", 0.2005, 0.146, 0.8758], ["B", 0.867, 0.8625, 0.2907], ["B", 0.5821, 0.9739, 0.6166], ["O", 0.8058, 0.8626, 0.8235], ["Lu", 0.8754, 0.773, 0.6619], ["B", 0.9793, 0.8641, 0.0921], ["O", 0.7079, 0.6814, 0.7053], ["O", 0.972, 0.1835, 0.5051], ["O", 0.9336, 0.4153, 0.6298], ["O", 0.7161, 0.4231, 0.3894], ["Lu", 0.1654, 0.6637, 0.0884], ["O", 0.8755, 0.6507, 0.5217], ["O", 0.0142, 0.5482, 0.1509], ["B", 0.6566, 0.3335, 0.9616], ["O", 0.9181, 0.9567, 0.3482], ["O", 0.1362, 0.1252, 0.9797], ["O", 0.8108, 0.5092, 0.7871], ["O", 0.9865, 0.5185, 0.3571], ["O", 0.1378, 0.7265, 0.4571], ["O", 0.527, 0.0155, 0.9343], ["Lu", 0.8663, 0.5069, 0.0156], ["Lu", 0.2407, 0.9507, 0.0162], ["Lu", 0.3444, 0.0711, 0.66], ["O", 0.7411, 0.2496, 0.9447], ["O", 0.162, 0.4012, 0.4998], ["O", 0.4462, 0.1461, 0.349], ["O", 0.7247, 0.3843, 0.6436], ["B", 0.5419, 0.1259, 0.2752], ["O", 0.4808, 0.9595, 0.5492], ["O", 0.2144, 0.3598, 0.1115], ["O", 0.7691, 0.6618, 0.9926], ["Lu", 0.6475, 0.7606, 0.8839], ["Lu", 0.0752, 0.2685, 0.6401], ["O", 0.5549, 0.3262, 0.8905], ["O", 0.2277, 0.2386, 0.3193], ["Lu", 0.6955, 0.7291, 0.1555], ["O", 0.16, 0.5172, 0.7482], ["B", 0.5286, 0.9718, 0.8251], ["O", 0.4338, 0.2361, 0.6213], ["O", 0.9466, 0.284, 0.2524], ["B", 0.2258, 0.802, 0.4307], ["O", 0.5025, 0.8582, 0.7846], ["O", 0.5663, 0.0478, 0.7257], ["Lu", 0.1073, 0.3796, 0.2844], ["O", 0.0988, 0.8491, 0.1098], ["O", 0.3241, 0.7814, 0.0808], ["O", 0.2016, 0.1347, 0.5664], ["O", 0.4211, 0.4118, 0.1291], ["O", 0.8472, 0.1339, 0.1337], ["O", 0.8016, 0.0482, 0.9069], ["B", 0.2923, 0.5338, 0.7416], ["O", 0.9403, 0.9117, 0.9888], ["O", 0.0629, 0.5971, 0.9198], ["O", 0.2626, 0.542, 0.2274], ["O", 0.5514, 0.6551, 0.4884], ["O", 0.1913, 0.2494, 0.811], ["Lu", 0.8191, 0.2972, 0.4814], ["Lu", 0.4289, 0.6055, 0.3443], ["Lu", 0.5942, 0.257, 0.7071], ["Lu", 0.1635, 0.4071, 0.9245], ["O", 0.6018, 0.5636, 0.8301], ["O", 0.2716, 0.8746, 0.6618], ["B", 0.8612, 0.1988, 0.237], ["Lu", 0.343, 0.2208, 0.1788], ["O", 0.5989, 0.0171, 0.2817], ["B", 0.2346, 0.8396, 0.7638], ["O", 0.3503, 0.4546, 0.8102], ["B", 0.0804, 0.6068, 0.7991], ["O", 0.6879, 0.9221, 0.5932], ["O", 0.5598, 0.2026, 0.1792], ["O", 0.5932, 0.5895, 0.2518], ["B", 0.8197, 0.9236, 0.9382], ["Lu", 0.7411, 0.0126, 0.4196], ["O", 0.956, 0.1769, 0.7651], ["B", 0.7037, 0.5782, 0.7683], ["O", 0.7212, 0.1538, 0.5763], ["O", 0.9004, 0.8198, 0.1793], ["Lu", 0.5948, 0.3986, 0.2477], ["O", 0.7592, 0.8182, 0.3329], ["O", 0.4443, 0.4168, 0.375], ["O", 0.0296, 0.677, 0.7171], ["O", 0.7209, 0.8915, 0.0256], ["Lu", 0.4758, 0.4981, 0.9544], ["O", 0.2814, 0.0575, 0.8441], ["O", 0.2886, 0.5359, 0.0162], ["O", 0.8248, 0.5888, 0.2304], ["Lu", 0.8319, 0.052, 0.7089], ["Lu", 0.0531, 0.5726, 0.5324], ["B", 0.9401, 0.5578, 0.2515], ["O", 0.6687, 0.4231, 0.0472], ["O", 0.9462, 0.9418, 0.6052], ["O", 0.3336, 0.623, 0.6745], ["Lu", 0.3283, 0.2999, 0.4684], ["O", 0.487, 0.7986, 0.2143], ["O", 0.7782, 0.1792, 0.3295], ["O", 0.9823, 0.3657, 0.9568], ["Lu", 0.9396, 0.1831, 0.9581]]}, "structure_after_r2scan": {"lattice_angstrom": [[10.873, -0.382, 0.194], [-0.382, 11.48, 0.13], [0.194, 0.13, 10.972]], "sites_fractional": [["Lu", 0.6458, 0.0639, 0.0572], ["O", 0.5237, 0.6956, 0.0352], ["O", 0.3313, 0.7634, 0.4356], ["Lu", 0.4109, 0.9301, 0.3271], ["B", 0.4566, 0.7583, 0.1168], ["Lu", 0.4482, 0.7499, 0.6063], ["O", 0.2271, 0.9363, 0.4359], ["Lu", 0.7233, 0.5904, 0.4294], ["B", 0.2946, 0.4707, 0.1408], ["O", 0.3521, 0.0269, 0.1773], ["B", 0.8223, 0.4279, 0.6928], ["O", 0.2335, 0.7746, 0.8889], ["Lu", 0.0773, 0.0667, 0.4319], ["B", 0.223, 0.1524, 0.8844], ["B", 0.8821, 0.8887, 0.2655], ["B", 0.5691, 0.9719, 0.6106], ["O", 0.8329, 0.8711, 0.8192], ["Lu", 0.9161, 0.781, 0.6339], ["B", 0.9947, 0.892, 0.0693], ["O", 0.7502, 0.6854, 0.7128], ["O", 0.9884, 0.229, 0.4681], ["O", 0.929, 0.4145, 0.627], ["O", 0.7124, 0.4126, 0.392], ["Lu", 0.1744, 0.6735, 0.0728], ["O", 0.8842, 0.6414, 0.5219], ["O", 0.0112, 0.5694, 0.1448], ["B", 0.6402, 0.3265, 0.9603], ["O", 0.9386, 0.9882, 0.307], ["O", 0.2384, 0.1544, 0.009], ["O", 0.8132, 0.5026, 0.7913], ["O", 0.0032, 0.5158, 0.3546], ["O", 0.1128, 0.7525, 0.4913], ["O", 0.4914, 0.9857, 0.9376], ["Lu", 0.8744, 0.5076, 0.0092], ["Lu", 0.2915, 0.9584, 0.0147], ["Lu", 0.323, 0.0524, 0.6413], ["O", 0.708, 0.2359, 0.9262], ["O", 0.1756, 0.4018, 0.5021], ["O", 0.4506, 0.1601, 0.363], ["O", 0.7146, 0.3748, 0.6558], ["B", 0.5364, 0.1343, 0.2774], ["O", 0.4711, 0.9554, 0.5372], ["O", 0.1994, 0.37, 0.1394], ["O", 0.7773, 0.6567, 0.9971], ["Lu", 0.6673, 0.7554, 0.8826], ["Lu", 0.0748, 0.2798, 0.6454], ["O", 0.5313, 0.3294, 0.8993], ["O", 0.2081, 0.2055, 0.3279], ["Lu", 0.7105, 0.7269, 0.1627], ["O", 0.1448, 0.4959, 0.7445], ["B", 0.5116, 0.9456, 0.8244], ["O", 0.4267, 0.2199, 0.6288], ["O", 0.9301, 0.2956, 0.2179], ["B", 0.2169, 0.815, 0.4582], ["O", 0.5075, 0.8329, 0.7889], ["O", 0.541, 0.0288, 0.7269], ["Lu", 0.0879, 0.3517, 0.3161], ["O", 0.1138, 0.8686, 0.07], ["O", 0.3392, 0.7899, 0.1013], ["O", 0.187, 0.1461, 0.5742], ["O", 0.4146, 0.4129, 0.1331], ["O", 0.8163, 0.1386, 0.125], ["O", 0.7703, 0.0446, 0.8966], ["B", 0.2813, 0.522, 0.7364], ["O", 0.9448, 0.9639, 0.9851], ["O", 0.0624, 0.5835, 0.919], ["O", 0.2734, 0.5571, 0.23], ["O", 0.5522, 0.6572, 0.4924], ["O", 0.1689, 0.2411, 0.8276], ["Lu", 0.8072, 0.2925, 0.4892], ["Lu", 0.4284, 0.6032, 0.3471], ["Lu", 0.5855, 0.2381, 0.7256], ["Lu", 0.1609, 0.3973, 0.9413], ["O", 0.6055, 0.5708, 0.8211], ["O", 0.2721, 0.8564, 0.677], ["B", 0.8434, 0.2055, 0.225], ["Lu", 0.3286, 0.2169, 0.1715], ["O", 0.5925, 0.0281, 0.2797], ["B", 0.2443, 0.8078, 0.7799], ["O", 0.3402, 0.4527, 0.8103], ["B", 0.0777, 0.5901, 0.7965], ["O", 0.6732, 0.9188, 0.5913], ["O", 0.551, 0.2044, 0.1717], ["O", 0.6013, 0.5819, 0.2558], ["B", 0.8205, 0.9361, 0.933], ["Lu", 0.7568, 0.0081, 0.4168], ["O", 0.9313, 0.1813, 0.7469], ["B", 0.72, 0.5816, 0.7694], ["O", 0.7097, 0.1455, 0.5833], ["O", 0.9172, 0.8347, 0.1602], ["Lu", 0.5885, 0.3968, 0.2463], ["O", 0.7729, 0.8435, 0.3214], ["O", 0.4409, 0.4202, 0.3798], ["O", 0.043, 0.6702, 0.7181], ["O", 0.723, 0.8853, 0.0238], ["Lu", 0.4735, 0.5009, 0.9543], ["O", 0.2612, 0.0533, 0.8293], ["O", 0.2861, 0.5347, 0.0188], ["O", 0.8385, 0.6131, 0.2612], ["Lu", 0.8192, 0.0385, 0.6994], ["Lu", 0.0615, 0.5662, 0.5333], ["B", 0.9507, 0.5689, 0.2575], ["O", 0.6751, 0.4111, 0.0424], ["O", 0.9245, 0.9654, 0.5553], ["O", 0.321, 0.6139, 0.6663], ["Lu", 0.3347, 0.2874, 0.4716], ["O", 0.5095, 0.7914, 0.2251], ["O", 0.7762, 0.1795, 0.3333], ["O", 0.9702, 0.3601, 0.949], ["Lu", 0.9065, 0.1873, 0.9421]]}, "run_times": ["r²SCAN and HSE06 on the channel's crystal in our DFT code (4 atoms): 11 s on 16 vCPUs (Intel Xeon).", "melt, quench and vibrations of the glass with PET-MAD, 6 runs (110 atoms): 1,332 to 1,595 s each on 4 vCPUs (Intel Xeon).", "r²SCAN relaxation of the glass in our DFT code, 6 runs (110 atoms): 280 to 858 s each on 16 vCPUs (AMD EPYC, Intel Xeon).", "levels of the glass in our DFT code, once with HSE06 and twice with dielectric-dependent PBE0, 6 runs (110 atoms): 381 to 965 s each on 16 vCPUs (AMD EPYC).", "melt and quench of the insulator on the channel with PET-MAD, 10 runs (292 atoms): 625 to 1,617 s each on 16 vCPUs (AMD EPYC, Intel Xeon).", "r²SCAN relaxation of the stack in our DFT code, 10 runs (382 atoms): 405 to 1,463 s each on 16 vCPUs (AMD EPYC, Intel Xeon)."]}